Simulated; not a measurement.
{"formula": "ScPd6Pb", "space_group": "P4/mmm", "property": "orbital make-up of the electronic states", "method": {"name": "r²SCAN, with Löwdin's projections of the states", "program": "our DFT code", "known_error": "In our tests on 61 crystals, our DFT code and VASP agreed within 0.05 eV on a centre and 1 point on a share nine times in ten, but another choice of orbitals often changes a share by 10 to 60% of itself, and typically moves a centre by 0.1 eV, or by 0.3 for an early metal's d and 0.7 for a metal's p."}, "notes": ["Our DFT code projects the states on free atoms' orbitals, made orthogonal by Löwdin's method, and our own script averages over energy, so counts and shares are approximate.", "A shell's centre is the mean energy of the middle 80% of its filled states, over all its element's atoms, and its marks are the means around their 10% and 90% points. Its count includes its share of the bonds, so a formally empty shell has one too.", "Energies are from the Fermi level, and states are counted down to −12 eV, or −17 for Sc 3d, Pb 6s and Pb 6p. A shell may have gaps between its marks, so its centre is a mean and needn't be a level. Weight in a distant band can pull a mark far out, and the centre too.", "Densities of states are of both spins, and are converged to about 5%, except beside narrow peaks and in dips. Those at the Fermi level are averaged over about 0.1 eV, so beside a steep edge they take in its tail.", "The rest of the states lies in shells that aren't named, such as most elements' outer s, or in no orbital, as between the atoms. Most metals' empty p shells aren't projected on, so their neighbours' counts and shares take in part of that weight.", "The d shell of Sc is wide enough to take in part of the neighbours' states, so its weight in the filled states and at the Fermi level can be too high.", "These states are calculated without spin–orbit coupling, which would split Pb 6p."], "structure": {"cell": {"a": 4.023, "c": 8.047}, "sites": [["Sc", "1a", 0, 0, 0], ["Pd", "1c", 0.5, 0.5, 0], ["Pd", "1d", 0.5, 0.5, 0.5], ["Pd", "4i", 0, 0.5, 0.2426], ["Pb", "1b", 0, 0, 0.5]], "relaxed_in": "r²SCAN", "starting_structure": "a calculated one from the Alexandria database"}, "values": {"filled_shells": {"Sc 3d": {"electrons_per_atom": 1.7, "centre_eV": -2.57, "lower_mark_eV": -4.5, "upper_mark_eV": -0.8}, "Pd 4d": {"electrons_per_atom": 9.4, "centre_eV": -2.65, "lower_mark_eV": -4.3, "upper_mark_eV": -1.0}, "Pb 6s": {"electrons_per_atom": 1.6, "centre_eV": -8.71, "lower_mark_eV": -10.4, "upper_mark_eV": -1.2}, "Pb 6p": {"electrons_per_atom": 2.3, "centre_eV": -4.08, "lower_mark_eV": -5.5, "upper_mark_eV": -1.3}}, "states_at_the_fermi_level_per_eV_per_atom": 0.29, "mean_states_per_eV_per_atom_in_ranges_from_the_fermi_level": {"−1.5 to 0 eV": 1.12, "−0.3 to 0 eV": 0.55, "0 to 0.3 eV": 0.22, "0 to 1.5 eV": 0.31}, "shares_at_the_fermi_level_percent": {"Pd 4d": 54, "Pb 6p": 11, "Sc 3d": 8, "Pb 6s": 1, "the rest": 26}, "states_at_the_fermi_level_per_eV_per_atom_of_its_element": {"Sc 3d": 0.18, "Pd 4d": 0.21, "Pb 6s": 0.028, "Pb 6p": 0.25}}, "ground_state": {"method": "r²SCAN", "program": "our DFT code", "energy_above_hull_meV_per_atom": 0, "magnetic_order": "none"}, "notes_on_the_results": {"notes": ["Within 1.5 eV of the Fermi level the density of states, per eV and atom and averaged over about 0.1 eV, is highest (2.00) at −1.45 eV. Within 1.5 eV of the Fermi level it is lowest (0.19) at +0.85 eV."]}, "run_times": {"this_property": ["Our DFT code, r²SCAN single point with density of states (8 atoms, 405 k-points, 2,048-point k-mesh for the density of states): 83 s on 4 vCPUs (Intel Xeon)."]}}